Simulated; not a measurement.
{"formula": "Er2Mn2O7", "space_group": "Fd-3m", "property": "Bader charges", "method": {"name": "r²SCAN+U (U = 1.7 eV on Mn), with Bader's analysis of the density", "program": "our DFT code", "known_error": "In our tests on ten compounds of lanthanides with 4f in the core, our DFT code's charge on the lanthanide was 0.03 to 0.08 e higher than VASP's, and no other element's differed by more."}, "notes": ["Sites are numbered by element in the order of the structure's list, and are given only where an element's atoms differ by 0.05 e or more.", "A Bader charge is not an oxidation state: in a salt it's usually smaller, and in an alloy it also counts how the atoms share the space.", "Our own script averages the atoms' charges, and gives any maximum of the density on a bond between two like atoms of a non-metal or metalloid to those atoms.", "The remaining notes are on the crystal's structure and ground state.", "Er is calculated as trivalent, with its 4f electrons held in the core, so their moment and levels are left out. Its PAW file is pslibrary's, regenerated with an added f projector that was set by agreement with VASP.", "In our tests on oxides, the gap in r²SCAN with a U missed measured ones by 0.5 eV on average, and was about as often too wide as too narrow.", "r²SCAN+U can choose the wrong magnetic order, or give one to a crystal that really has none."], "structure": {"origin_choice": 2, "cell": {"a": 9.847}, "sites": [["Er", "16c", 0, 0, 0], ["Mn", "16d", 0.5, 0.5, 0.5], ["O", "8a", 0.125, 0.125, 0.125], ["O", "48f", 0.4202, 0.125, 0.125]], "relaxed_in": "r²SCAN+U (U = 1.7 eV on Mn)", "starting_structure": "a measured one from the Crystallography Open Database"}, "values": {"mean_charges_e": {"Er": 2.22, "Mn": 2.04, "O": -1.22}, "charges_of_unlike_sites_e": {"O1": -1.41, "O2": -1.19}, "mean_basin_volumes_Å3": {"Er": 12.0, "Mn": 6.8, "O": 11.7}}, "ground_state": {"method": "r²SCAN+U", "program": "our DFT code", "energy_above_hull_meV_per_atom": 0, "magnetic_order_without_4f_moments": "ferromagnetic"}, "run_times": {"this_property": ["Our DFT code, r²SCAN+U single point with Bader charges (22 atoms, 6×6×6 k-mesh, spin-polarised): 52 s on 4 vCPUs (AMD EPYC)."]}}